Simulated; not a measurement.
{"fragment": "N2O", "formula": "N2O", "covered_by": "acac*, 3 in the cell, or 1.9 a nm²", "abbreviations": {"acac": "acetylacetonate, C5H7O2"}, "face": "Rh(111)", "about": "Part of a network of reactions for the thermal atomic layer deposition of Rh on itself. The slab was cut from the crystal at rev-vdW-DF2's lattice (a = 3.811 Å), and is 6.6 Å thick, with its lowest 50% of atoms held. In rev-vdW-DF2's tests of this slab with Cl, CO and an adatom, a finer k-mesh than the energies' moved an energy of adsorption by up to 0.01 eV (0.6%), a wider cell (where the site was the same) by 0.04 eV (2.1%), and more held layers by 0.06 eV (3.0%), where the percentages are of those energies' mean size. The clean slab has no moment in rev-vdW-DF2, but r²SCAN+rVV10 has a magnetic state that is 3 meV an atom lower, which isn't used.", "method": "Plane-wave PAW DFT in our DFT code. rev-vdW-DF2 made the structures and vibrations, from starts that learned potentials proposed, and r²SCAN+rVV10, optB88-vdW and RPBE are single points on those structures. optB88-vdW is close kin to rev-vdW-DF2, so their agreement shows little. RPBE has no dispersion, so it binds large fragments too weakly, to the slab and to each other. A star marks what is adsorbed. Energies are electronic, with no zero-point energy unless they say so. PET-MAD ran with D3 dispersion. The slab is Rh100, with its lowest 50 atoms held, in a cell of 1.57 nm² by 25 Å, with a dipole correction. Its k-mesh is 2×2 shifted for structures and 3×3 for energies, which are extrapolated from a Gaussian smearing of 0.2 eV. Each energy had a search for lower electronic states. rev-vdW-DF2's also tested for a magnet, and the other methods have spin only where it found one. In a bond or a structure the slab's atoms are marked (s) and the layer's (l), and z is from the slab's highest atom under the layer alone. Atoms count as bonded within 1.22 times the sum of their covalent radii plus 0.1 Å, and hollows of different stacking aren't told apart. Wavenumbers are with the slab held still, so by the reduced mass the stretch of a bond to one of its atoms is too low, by up to about half where that atom is much the lighter. The layer is held still too, so the stretch of a heavy atom's bond to one of its light atoms can be several times too low. The layer's copies are spectators, and whatever the equation names is added to them. Every structure has that same count, which stay whole on the slab but are arranged anew, and its energy is taken against the layer alone, as its own search arranged it, which needn't be the lowest way. What is added can squeeze the spectators into the rest of a small cell, which can cost more than on a wide face at this coverage. Only a metal atom that is added, bare or in a complex, may bond to spectators, and not if one of its ligands is their like. Any other bond to one counts as another species, and so as another step. Whether such a layer would form, or last at a process's temperature, isn't tested here.", "the_layer_alone_in_rev-vdW-DF2": {"copies_by_their_bonds": {"C to 1 Rh (×3); O to 1 Rh; O to 2 Rh": 3}}, "known_errors": ["Against 9 binding energies of H, O and small molecules on Ru, Rh and Ir, derived from measurements, the mean absolute error was 0.33 eV (29% of the mean size) in rev-vdW-DF2, 0.49 (43%) in r²SCAN+rVV10, 0.33 (29%) in optB88-vdW and 0.29 (25%) in RPBE. In rev-vdW-DF2, all of them were too strong. RPBE's error is mostly that of NH₃ and two alkanes, which it binds too weakly or not at all. In rev-vdW-DF2, 7 differences between them of over 0.2 eV (0.61 on average) were 25% off, and 100% had the right sign. So rev-vdW-DF2 missed our pass mark (0.2 eV and 25%, with differences under 50% off and 85% right in sign). Trends between faces are barely tested. No measured case had a halogen, a precursor or a large ligand, or was on Mo or a compound.", "That check is of clean faces. Among spectators only two values were checked, water's binding among O on Ru and CO's barrier to burning among O on Rh (with 0.44 of a layer, against the measured 0.5), and the mean absolute error was 0.18 eV (20% of the mean size) in rev-vdW-DF2, 0.33 (37%) in r²SCAN+rVV10, 0.18 (21%) in optB88-vdW and 0.27 (30%) in RPBE. These are too few for a pass.", "A lower arrangement may exist. A fragment that is no step's reactant has seldom had such a start.", "Of 161 random states and tops on covered faces, a search twice as long from another seed found one lower by over 0.1 eV for 29 (18%), by 1.12 eV at most, and only a higher one for 25. It found one for 1 of the 2 that had none.", "In 14 random cases with no spin in the narrower cells, VASP's r²SCAN+rVV10 gave the saddles' heights over their two ends within 0.008 eV of this program's on average (1.0% of their mean size), and 0.04 eV at worst."], "search": "The learned potential PET-MAD relaxed 56 starts, and then 32 changes to the lowest. The starts brought the free molecule down onto the layer or into a hole in it, or took its poses from the clean face, so a lower form may lie behind a barrier. Another learned potential relaxed the lowest again. DFT relaxed 5 of the proposed structures.", "reaction": "N2O(g) → N2O*", "its_energy_eV": {"covered": {"rev-vdW-DF2": -0.64, "r²SCAN+rVV10": -0.82, "optB88-vdW": -0.73, "RPBE": 0.42, "range": "1.24 eV, 190% of their mean size (0.18 eV without RPBE)", "signs": "differ, but only by RPBE's"}, "clean": {"rev-vdW-DF2": -0.6, "r²SCAN+rVV10": -0.79, "optB88-vdW": -0.57, "RPBE": 0.22}}, "rise_from_the_clean_face_eV": {"rev-vdW-DF2": -0.04, "r²SCAN+rVV10": -0.03, "optB88-vdW": -0.15, "RPBE": 0.19, "range": "0.34 eV, 332% of their mean size (0.12 eV without RPBE)", "signs": "differ, but only by RPBE's"}, "entrance": "PET-MAD pressed the molecule through the layer onto the slab and lifted it off in several ways, and DFT relaxed only the highest point of the lowest one or two, with the height of its centre held and springs that keep its bonds from stretching far, which can raise it. A point whose layer then moved by over 0.8 Å is passed over, so the easiest way in may be lower. It lay 5.7 Å from the slab, and at -0.13 eV against the free molecule in rev-vdW-DF2. So no clear barrier over the gas was seen, but the potential may hide one further in.", "in_rev-vdW-DF2": {"bonded": "N to 1 Rh; O to 1 Rh", "bonded_on_the_clean_face": "N to 2 Rh; N to 1 Rh", "bonds_to_the_slab_Å": {"N1–Rh(s)": [1.99], "O3–Rh(s)": [2.06]}, "own_bonds_Å": {"N1–N2": 1.21, "N2–O3": 1.33}, "bader_charge_e": -0.66, "bader_charges_e": {"N1": -0.29, "N2": 0.16, "O3": -0.53}, "work_function_eV": {"the_layer_alone": 4.37, "with_it": 4.57}, "wavenumbers_cm-1": "103 147 158 316 376 391 609 807 1532", "to_the_nearest_spectators_Å": ["N1–H(l) 2.37", "O3–H(l) 2.62", "N1–H(l) 2.95"], "structure_Å": "N1 0.00 0.00 1.87; N2 -1.05 -0.05 2.47; O3 -2.26 -0.18 1.93; Rh(s) 0.38 -0.25 -0.07; Rh(s) -2.34 -0.29 -0.13; H(l) 1.18 -1.73 2.98; H(l) -4.81 -0.01 2.49; H(l) 0.76 2.75 2.63"}, "notes": ["Some of the clean face's values are from a cell of another width."], "run_times": ["a search for a fragment's layers with the learned potential PET-MAD (226 atoms): 5,466 s on 16 vCPUs (AMD EPYC).", "anneals by molecular dynamics, and relaxations with a learned potential, and not DFT (142 atoms): 129 s on one shared H100.", "relaxations with a learned potential, and not DFT, 2 runs (142 to 145 atoms): 2 s each on one shared H100.", "rev-vdW-DF2 relaxation of a slab in our DFT code, 10 runs (142 to 145 atoms): 173 to 602 s each on 16 vCPUs (AMD EPYC, Intel Xeon).", "a run of our DFT code that needed more memory (142 atoms): 953 s on 16 vCPUs (AMD EPYC).", "rev-vdW-DF2 single point on a slab in our DFT code, with a search for lower electronic states (142 atoms): 484 s on 32 vCPUs (AMD EPYC).", "a search for a fragment's poses with the learned potential PET-MAD (103 atoms): 685 s on 16 vCPUs (AMD EPYC).", "a search for a fragment's poses among spectators with the learned potential PET-MAD (145 atoms): 1,593 s on 16 vCPUs (Intel Xeon).", "rev-vdW-DF2 single point on a slab in our DFT code, with a search for lower electronic states, 5 runs (142 to 145 atoms): 87 to 1,448 s each on 16 vCPUs (AMD EPYC, Intel Xeon).", "r²SCAN+rVV10 single point on a slab in our DFT code, with a search for lower electronic states, 4 runs (142 to 145 atoms): 401 to 754 s each on 16 vCPUs (AMD EPYC).", "optB88-vdW single point on a slab in our DFT code, with a search for lower electronic states, 4 runs (142 to 145 atoms): 133 to 153 s each on 16 vCPUs (AMD EPYC).", "RPBE single point on a slab in our DFT code, with a search for lower electronic states, 4 runs (142 to 145 atoms): 102 to 215 s each on 16 vCPUs (AMD EPYC, Intel Xeon).", "rev-vdW-DF2 force constants of an adsorbate by finite differences in our DFT code (145 atoms): 674 s on 16 vCPUs (AMD EPYC).", "rev-vdW-DF2 relaxation with a molecule's height held in our DFT code, with the learned potential PET-MAD choosing the steps, 2 runs (145 atoms): 178 to 186 s each on 16 vCPUs (AMD EPYC)."]}